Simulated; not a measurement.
{"formula": "PdAgAuSn2", "space_group": "P4/nmm", "property": "orbital make-up of the electronic states", "method": {"name": "r²SCAN, with Löwdin's projections of the states", "program": "our DFT code", "known_error": "In our tests on 61 crystals, our DFT code and VASP agreed within 0.05 eV on a centre and 1 point on a share nine times in ten, but another choice of orbitals often changes a share by 10 to 60% of itself, and typically moves a centre by 0.1 eV, or by 0.3 for an early metal's d and 0.7 for a metal's p."}, "notes": ["Our DFT code projects the states on free atoms' orbitals, made orthogonal by Löwdin's method, and our own script averages over energy, so counts and shares are approximate.", "A shell's centre is the mean energy of the middle 80% of its filled states, over all its element's atoms, and its marks are the means around their 10% and 90% points. Its count includes its share of the bonds, so a formally empty shell has one too.", "Energies are from the Fermi level, and states are counted down to −12 eV, or −17 for Sn 5s and Sn 5p. A shell may have gaps between its marks, so its centre is a mean and needn't be a level. Weight in a distant band can pull a mark far out, and the centre too.", "Densities of states are of both spins, and are converged to about 5%, except beside narrow peaks and in dips. Those at the Fermi level are averaged over about 0.1 eV, so beside a steep edge they take in its tail.", "The rest of the states lies in shells that aren't named, such as most elements' outer s, or in no orbital, as between the atoms. Most metals' empty p shells aren't projected on, so their neighbours' counts and shares take in part of that weight.", "These states are calculated without spin–orbit coupling, which would split Au 5d and Sn 5p."], "values": {"filled_shells": {"Pd 4d": {"electrons_per_atom": 9.3, "centre_eV": -3.35, "lower_mark_eV": -4.7, "upper_mark_eV": -2.2}, "Ag 4d": {"electrons_per_atom": 9.9, "centre_eV": -4.57, "lower_mark_eV": -6.1, "upper_mark_eV": -3.3}, "Au 5d": {"electrons_per_atom": 9.6, "centre_eV": -5.2, "lower_mark_eV": -6.4, "upper_mark_eV": -3.5}, "Sn 5s": {"electrons_per_atom": 1.6, "centre_eV": -7.15, "lower_mark_eV": -10.0, "upper_mark_eV": -1.5}, "Sn 5p": {"electrons_per_atom": 2.5, "centre_eV": -3.64, "lower_mark_eV": -7.5, "upper_mark_eV": -0.7}}, "states_at_the_fermi_level_per_eV_per_atom": 0.34, "mean_states_per_eV_per_atom_in_ranges_from_the_fermi_level": {"−1.5 to 0 eV": 0.35, "−0.3 to 0 eV": 0.29, "0 to 0.3 eV": 0.4, "0 to 1.5 eV": 0.36}, "shares_at_the_fermi_level_percent": {"Sn 5p": 49, "Pd 4d": 12, "Sn 5s": 12, "Au 5d": 5, "Ag 4d": 2, "the rest": 20}, "states_at_the_fermi_level_per_eV_per_atom_of_its_element": {"Pd 4d": 0.2, "Ag 4d": 0.039, "Au 5d": 0.092, "Sn 5s": 0.098, "Sn 5p": 0.42}}, "structure": {"origin_choice": 2, "cell": {"a": 3.878, "c": 13.419}, "sites": [["Pd", "2c", 0.25, 0.25, 0.4274], ["Ag", "2a", 0.75, 0.25, 0], ["Au", "2c", 0.25, 0.25, 0.8373], ["Sn", "2c", 0.25, 0.25, 0.2184], ["Sn", "2c", 0.25, 0.25, 0.6268]], "relaxed_in": "r²SCAN", "starting_structure": "a calculated one from the Alexandria database"}, "ground_state": {"method": "r²SCAN", "program": "our DFT code", "energy_above_hull_meV_per_atom": 115, "magnetic_order": "none"}, "notes_on_the_results": {"notes": ["Within 1.5 eV of the Fermi level the density of states, per eV and atom and averaged over about 0.1 eV, is highest (0.42) at −1.10 eV. Within 1.5 eV of the Fermi level it is lowest (0.28) at −0.15 eV."]}, "run_times": {"this_property": ["Our DFT code, r²SCAN single point with density of states (10 atoms, 243 k-points, 1,445-point k-mesh for the density of states): 9 s on 16 vCPUs (AMD EPYC)."]}}